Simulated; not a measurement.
{"formula": "NaCuPuTe3", "space_group": "Cmcm", "property": "magnetic ground state among collinear orders", "method": {"name": "r²SCAN+rVV10", "program": "dft", "known_error": "On compounds of Ce, Yb and the actinides in our tests, it told rightly whether a magnet has a net moment or is an antiferromagnet in 29 of 41, and gave moments to 30 of 43 that have no magnetic order. Its competing phases and elements may have used any of our builds. Put on one zero, their energies agreed within 0.13 meV per atom in nine of ten, but about one magnetic run in fifty ended in another state."}, "notes": ["The moments are spins alone, and a site's is that within a sphere whose radius is about 0.4 of its atom's shortest bond.", "A label such as Te1 counts that element's sites, in the structure's order.", "A partly filled 5f shell has several states in r²SCAN, and a calculation can end in one that is up to 0.1 eV per atom above the lowest, with another gap and another ranking of the magnetic orders.", "The moments on plutonium are the spins alone, without the orbital moment, which opposes the spin and is usually as large or larger. The real moments on plutonium, and their order, may be quite different, or they may vanish. With five 5f electrons plutonium's real moment is about 1 μB at most, and with six it is zero, so a larger spin here doesn't mean a larger real moment.", "Spin–orbit coupling, which is left out, splits the 5f bands of plutonium, and may change the band gap markedly."], "caution": "Some of these results are doubtful; see the notes after them.", "values": {"magnetic_order": "antiferromagnetic", "kind_of_order_is_decided_in_this_method": true, "net_moment_μB_per_formula_unit": 0.0, "site_moments_μB": {"Cu": [0.13, -0.13, 0.0], "Pu": [4.63, -4.63], "Te1": [0.1, -0.1], "Te2": [0.1, -0.1, 0.0]}, "list_of_orders": [{"order": "the ground state's order (spins opposed in half of the Pu–Pu pairs at 4.29 Å, none at 5.65 Å and 1/4 at 7.48 Å)", "energy_meV_per_magnetic_atom": -11.2}, {"order": "spins opposed in all of the Pu–Pu pairs at 4.29 Å, none at 5.65 Å and half at 7.48 Å", "energy_meV_per_magnetic_atom": -3.4}, {"order": "spins opposed in none of the Pu–Pu pairs at 4.29 Å, half at 5.65 Å and none at 7.48 Å", "energy_meV_per_magnetic_atom": -2.1}, {"order": "parallel spins", "energy_meV_per_magnetic_atom": 0}]}, "structure": {"cell": {"a": 4.292, "b": 14.331, "c": 11.298}, "sites": [["Na", "4c", 0, 0.2411, 0.25], ["Cu", "4c", 0, 0.5257, 0.25], ["Pu", "4a", 0, 0, 0], ["Te", "4c", 0, 0.9174, 0.25], ["Te", "8f", 0, 0.3607, 0.5715]], "relaxed_in": "r²SCAN+rVV10", "starting_structure": "a calculated one from the Alexandria database"}, "ground_state": {"method": "r²SCAN+rVV10", "program": "dft", "energy_above_hull_meV_per_atom": 35}, "notes_on_the_results": {"notes": ["By their coarse meshes of k-points, the list's energies can be several meV off.", "Spins are opposed in half of the Pu–Pu pairs at 4.29 Å and in none at 5.65 Å. The spins form (110) layers 4.1 Å apart, two up and two down.", "This is the lowest state found from ten collinear starts. The list's distances and energies, per Pu, are from rougher runs with fewer k-points, on the structure relaxed from parallel spins. With the full k-points, and relaxed only where that promised a gain, this state lies 10.7 meV per Pu below parallel spins. Relaxing this order promised next to no gain, so its structure is the one to which the parallel start relaxed. The list leaves out further states, from +3.2 up.", "A further run with spin–orbit coupling didn't finish.", "In r²SCAN+rVV10, a gap as narrow as this crystal's is often half the real one, or less."]}}